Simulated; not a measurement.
{"formula": "ScWN3", "space_group": "R3c", "property": "Raman spectrum", "method": {"name": "harmonic modes at Γ, from force constants, Born charges and Raman tensors by perturbation theory in r²SCAN, with Placzek's formula for a powder's areas at 532 nm and 300 K, off resonance", "program": "The DFT code, with our own scripts for the modes, their symmetries and their areas", "known_error": "In our tests on 40 insulators, half of 110 measured Raman lines were met within 1.4%, and nine in ten within 7%; the line of largest area was the one that is measured strongest in 8 of 10 crystals (whose spectra we took from memory), and no efficiency was set against a measured one."}, "notes": ["Strongest means of largest area. Widths aren't calculated, and a narrow line may stand taller.", "Only a few kinds of bond are examined in naming a mode's motion, so it may also stretch others.", "Polar modes are given at their transverse frequencies, with only the Raman area that is scattered within about 15 cm⁻¹ of those. Their longitudinal and oblique waves scatter at other frequencies, and are left out of the lines, the total and the shares.", "Stability away from Γ wasn't calculated.", "The values leave out spin–orbit coupling.", "The remaining notes are on the crystal's structure and ground state.", "The gap in r²SCAN is typically 20 to 30% too narrow, by our tests.", "With spin–orbit coupling a gap in r²SCAN is usually too narrow, so it needn't be nearer the real one than the gap without."], "caution": "Some of these results are doubtful; see the notes after them.", "values": {"lines_allowed_by_symmetry": 13, "strongest_line_cm-1": 339, "strongest_line_percent_of_area": 23, "strongest_line_efficiency_1e-9_per_cm_per_sr": 8400, "total_efficiency_1e-9_per_cm_per_sr": 36000, "lines": [{"frequency_cm-1": 161, "symmetry": "E", "area_percent_of_strongest": 31, "kinetic_energy_and_motion": "W 78%"}, {"frequency_cm-1": 183, "symmetry": "E", "area_percent_of_strongest": 46, "kinetic_energy_and_motion": "N 41%, Sc 35%, W 24%"}, {"frequency_cm-1": 213, "symmetry": "A1", "area_percent_of_strongest": 43, "kinetic_energy_and_motion": "Sc 78%, W 21%"}, {"frequency_cm-1": 252, "symmetry": "E", "area_percent_of_strongest": 6, "kinetic_energy_and_motion": "Sc 75%"}, {"frequency_cm-1": 296, "symmetry": "E", "area_percent_of_strongest": 29, "kinetic_energy_and_motion": "Sc 51%, N 43%"}, {"frequency_cm-1": 335, "symmetry": "E", "area_percent_of_strongest": 24, "kinetic_energy_and_motion": "N 93%"}, {"frequency_cm-1": 339, "symmetry": "A1", "area_percent_of_strongest": 100, "kinetic_energy_and_motion": "N 89%; stretches W–N"}, {"frequency_cm-1": 426, "symmetry": "E", "area_percent_of_strongest": 46, "kinetic_energy_and_motion": "N 95%"}, {"frequency_cm-1": 436, "symmetry": "A1", "area_percent_of_strongest": 11, "kinetic_energy_and_motion": "N 96%"}, {"frequency_cm-1": 509, "symmetry": "E", "area_percent_of_strongest": 14, "kinetic_energy_and_motion": "N 97%"}, {"frequency_cm-1": 656, "symmetry": "E", "area_percent_of_strongest": 17, "kinetic_energy_and_motion": "N 98%; stretches W–N"}, {"frequency_cm-1": 712, "symmetry": "E", "area_percent_of_strongest": 7, "kinetic_energy_and_motion": "N 93%; stretches W–N"}, {"frequency_cm-1": 777, "symmetry": "A1", "area_percent_of_strongest": 59, "kinetic_energy_and_motion": "N 99%; stretches W–N"}], "optical_modes_by_where_symmetry_allows_them": {"Raman and infrared": "4A1 + 9E", "neither Raman nor infrared": "5A2"}, "mean_electronic_permittivity": 11.28}, "structure": {"cell": {"a": 5.318, "c": 14.16}, "sites": [["Sc", "6a", 0, 0, 0], ["W", "6a", 0, 0, 0.2207], ["N", "18b", 0.0545, 0.3402, 0.2782]], "relaxed_in": "r²SCAN", "starting_structure": "a calculated one from the Alexandria database"}, "ground_state": {"method": "r²SCAN", "program": "dft", "energy_above_hull_meV_per_atom": 49, "magnetic_order": "none"}, "notes_on_the_results": {"notes": ["In the vibration at 339 cm⁻¹, with the largest move of an atom taken as 0.1 Å, the first-order changes of length include −0.02 to +0.08 Å for W–N (1.87 to 2.24 Å long, and changing most at 2.24) and −0.06 to −0.02 Å for Sc–N (2.19 to 2.27 Å long, and changing most at 2.27).", "With a least direct gap of only 1.86 eV in r²SCAN, the Raman strengths are rough, and in our test a gap of 1.2 eV gave ZnO the wrong strongest line. They grow fast as a gap narrows, so any error in the gap shows in them, and a laser of 2.33 eV that is near the real gap, or above it, gives other strengths, by resonance.", "The remaining notes are on the crystal's structure and ground state.", "In a separate calculation of its elastic constants at 0 K, a strain lowered the structure's energy, so it came out mechanically unstable. These values are for it undistorted."]}, "run_times": {"this_property": ["r²SCAN DFPT Γ-point phonons, permittivity and Born charges with their ground state (10 atoms, 5×5×5 k-mesh, further k-points of its own for the field's response): 23 s on 16 vCPUs (AMD EPYC).", "r²SCAN DFPT Raman tensors and χ⁽²⁾ with their ground state (10 atoms, 5×5×5 k-mesh, 7×7×7 k-mesh for the density and further k-points of its own for the field's response): 60 s on 16 vCPUs (AMD EPYC).", "Together these used 22 vCPU-minutes."]}}